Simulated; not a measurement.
{"formula": "Sc2Fe2In", "space_group": "C2/m", "property": "plasma frequency and Fermi velocity", "method": {"name": "r²SCAN", "program": "The DFT code and BoltzTraP2 26.3.1", "known_error": "In our tests on 28 metals, its plasma frequencies missed the measured ones by 13% in the median and were mostly too high, most of all in the magnets Fe and FeSn, at 1.7 and 2.6 times the measured."}, "notes": ["BoltzTraP2 interpolated the bands from 852 irreducible k-points. The sums over the Fermi surface are at 300 K, without spin–orbit coupling. The plasma frequency is Drude's, unscreened. All electrons are taken to have one mean free path λ, which isn't calculated. Correlations that make electrons heavier are left out.", "These are the figures of the magnetic order that is given, and can change much with that order.", "The remaining notes are on the crystal's structure and ground state.", "r²SCAN puts the magnetic metals Cr, Fe and Co too low in energy beside many of their compounds, so one that has been made can seem unstable, most of all where that element is among its competing phases.", "r²SCAN can give a metal moments that are too large, or that the real one lacks, and can choose the wrong order."], "caution": "The crystal's structure or ground state is in some doubt; see the notes after the results.", "values": {"plasma_frequency_eV": 2.21, "rms_fermi_velocity_1e5_m_per_s": 2.07, "resistivity_times_mean_free_path_1e-16_ohm_m2": 23.8, "lowest_plasma_frequency_eV": 1.89, "highest_plasma_frequency_eV": 2.66, "resistivity_times_mean_free_path_along_best_axis_1e-16_ohm_m2": 17.1, "resistivity_times_mean_free_path_along_worst_axis_1e-16_ohm_m2": 33.0}, "structure": {"cell": {"a": 8.071, "b": 4.609, "c": 5.443, "beta": 119.2}, "sites": [["Sc", "4i", 0.2196, 0, 0.6572], ["Fe", "4i", 0.4166, 0, 0.2521], ["In", "2a", 0, 0, 0]], "relaxed_in": "r²SCAN", "starting_structure": "a guess, made by putting other elements into a structure that a learned potential had relaxed, and scaling its cell"}, "ground_state": {"method": "r²SCAN", "program": "dft", "energy_above_hull_meV_per_atom": 213, "magnetic_order": "antiferromagnetic", "kind_of_order_is_decided_in_this_method": false}, "notes_on_the_results": {"notes": ["The plasma frequency is 2.66 eV along b, 1.99 at 17° from c and 1.89 at 17° from the normal to the bc plane, with a root mean square of 2.21. On their own k-mesh, these sums have 0.77 states per eV and atom at the Fermi level.", "The resistivity times λ is 17.1 × 10⁻¹⁶ Ω m² along b, 26.7 along [10−1] and 33.0 at 23° from the normal to the ab plane, with a harmonic mean of 23.8.", "The remaining notes are on the crystal's structure and ground state.", "The crystal's structure is within 0.1 Å of space group R-3m.", "The crystal's relaxation began in space group Immm with 5 atoms in the primitive cell, and didn't keep that symmetry.", "Another structure of this formula, one built by analogy with a form of Sc₂Ni₂In, in space group P4/mbm, lies 58 meV per atom below the crystal.", "The magnetic order is undecided, since the lowest states are too close to rank with confidence."]}, "run_times": {"this_property": ["r²SCAN single point with band energies, 6 runs (10 atoms, 576 k-points, spin-polarised): from 23 s (bands at 113 k-points) to 50 s (bands at 320 k-points) on 16 vCPUs (AMD EPYC), summing to 3.7 min.", "BoltzTraP2, band interpolation and Boltzmann transport, 3 runs (10 atoms, 12 bands): from 6 s (113 irreducible k-points) to 9 s (852 irreducible k-points) on 4 vCPUs (AMD EPYC), summing to 21 s.", "Together these used 61 vCPU-minutes."]}}